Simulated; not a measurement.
{"formula": "LaGaSe2", "space_group": "P2_1/m", "property": "band gap", "method": {"name": "HSE06, without phonons or spin–orbit coupling, but for the values that name the coupling", "program": "dft", "known_error": "In our tests on 27 semiconductors to which it gave under 1 eV, HSE06 missed the measured gap by 0.2 eV on average."}, "notes": ["HSE06's band edges were sought on its k-mesh, at points where the ground state's bands lie at or near their edges, and where its own levels pointed to a narrower gap. So a place that symmetry doesn't fix is usually taken from those bands, and is only rough.", "Coordinates of k are in the reciprocal axes of the conventional cell."], "caution": "The crystal's structure or ground state is in some doubt; see the notes after the results.", "values": {"band_gap_eV": 0.4, "gap_type": "indirect", "valence_top_at": "near k = (0.41, 0, −0.02)", "conduction_bottom_at": "zone-boundary point k = (0, 0, 0.5)", "least_direct_gap_eV": 1.27, "least_direct_gap_at": "zone-boundary point k = (0, 0, 0.5)", "band_gap_with_spin_orbit_eV": 0.39}, "structure": {"cell": {"a": 4.208, "b": 4.232, "c": 11.067, "beta": 91.22}, "sites": [["La", "2e", 0.2394, 0.25, 0.3275], ["Ga", "2e", 0.6615, 0.25, 0.8846], ["Se", "2e", 0.2542, 0.25, 0.6067], ["Se", "2e", 0.7407, 0.25, 0.1114]], "relaxed_in": "r²SCAN+rVV10", "starting_structure": "a calculated one from the Alexandria database"}, "ground_state": {"method": "r²SCAN+rVV10", "program": "dft", "energy_above_hull_meV_per_atom": 56, "band_gap_eV": 0.29, "magnetic_order": "none"}, "notes_on_the_results": {"notes": ["The gap with spin–orbit coupling is HSE06's, less the 0.01 eV that the coupling takes from the gap in r²SCAN on this structure.", "The remaining notes are on the crystal's structure and ground state.", "Another structure of this formula, one from Alexandria in space group Pm, lies 28 meV per atom below the crystal."]}, "run_times": {"this_property": ["HSE06 single point with band energies (8 atoms, 96 k-points, bands at 8 k-points): 55 s on 16 vCPUs (Intel Xeon).", "r²SCAN single point, 2 runs (8 atoms): 6 s (50 k-points) and 16 s (196 k-points) on 4 vCPUs (Intel Xeon).", "r²SCAN single point with band energies (8 atoms, 120 k-points, bands at 196 k-points): 6 s on 16 vCPUs (AMD EPYC).", "r²SCAN single point with band energies, 2 runs (8 atoms, 120 k-points): 21 s (bands at 9 k-points) and 37 s (bands at 69 k-points) on 4 vCPUs (Intel Xeon).", "r²SCAN+SOC single point with band energies (8 atoms, 80 k-points, with a search for the band edges over many further k-points): 7 s on 16 vCPUs (AMD EPYC).", "Together these used 23 vCPU-minutes.", "Of these, the runs added for a study of the band edges with spin–orbit coupling (methods run: r²SCAN, r²SCAN+SOC) used 8.8 vCPU-minutes.", "A calculation may also rest on runs that weren't added for it."]}}